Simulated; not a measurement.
{"formula": "Cu2ZnSiS4", "space_group": "Pmn2_1", "property": "point defect", "of": {"defect": "Li on Zn's site"}, "method": {"name": "r²SCAN supercell at one k-point, searched from several starting structures in PBEsol, corrected for its size, and set against HSE06's band edges", "program": "VASP 6.6.1, with our DFT code for the band edges and the permittivity, and pydefect 0.10.1 for the correction", "known_error": "Twenty-four acceptors' levels were 0.26 eV from measured ones on average, and mostly too deep; formation energies were 0.5 eV off for Schottky and Frenkel pairs, nearly all in halides, and a like calculation of neutral oxygen vacancies was 0.8 eV off."}, "notes": ["Charges from +1 to −1 were calculated, in a supercell of 64 atoms whose images lie 11.5 Å apart. There, at one mean-value k-point, away from Γ, VASP relaxed six defect structures with PBEsol, and then, with r²SCAN, the best at each charge that the defect held. A relaxation stops, often at its first step in the second functional, once it is predicted to gain under 4 meV more in the first or 8 meV in the second, and that gain is counted. One that runs out of steps may have up to 50 meV left. The size correction (after Kumagai and Oba) uses a static permittivity of 8.2 to 9.2 by axis.", "The remaining notes are on the crystal's structure and ground state.", "r²SCAN puts Cu's and Ag's filled d levels too high, so such a compound's gap is typically 0.6 to 1.1 eV too narrow, and can close."], "caution": "Some of these results are doubtful; see the notes after them.", "values": {"host_band_gap_eV": 2.67, "stable_charges": [0, -1], "transition_levels": [{"charges": "0/-1", "above_valence_band_eV": 0.16, "below_conduction_band_eV": 2.51, "kind": "shallow acceptor"}], "formation_energy_with_fermi_level_at_valence_band_top_eV": {"0": 0.73, "-1": 0.9}, "formation_energy_with_fermi_level_in_mid_gap_eV": -0.44, "growth_for_these_energies": {"favours_the_defect": "most", "chemical_potentials_from_elements_at_0_K_eV": {"Li": -2.0, "Zn": -1.13}, "in_equilibrium_with": ["solid Cu₃SiS₄ from Alexandria", "solid Li₂ZnSiS₄ from OQMD"]}}, "structure": {"cell": {"a": 7.311, "b": 6.41, "c": 6.116}, "sites": [["Cu", "4b", 0.248, 0.1717, 0], ["Zn", "2a", 0, 0.3483, 0.4908], ["Si", "2a", 0, 0.6702, 0.9897], ["S", "2a", 0, 0.3553, 0.8738], ["S", "2a", 0, 0.6804, 0.3405], ["S", "4b", 0.2371, 0.8341, 0.8712]], "relaxed_in": "r²SCAN", "starting_structure": "a measured one from the Crystallography Open Database"}, "ground_state": {"method": "r²SCAN", "program": "our DFT code", "energy_above_hull_meV_per_atom": 0, "magnetic_order": "none"}, "notes_on_the_results": {"notes": ["Aligned by the mean electrostatic potential, HSE06's valence-band top lies 0.72 eV below r²SCAN's, and its conduction-band bottom 0.14 eV above r²SCAN's, whose gap is 1.80 eV with the supercell's settings. Unless it is said below, a deep level stays put while those edges move, so its depth changes by that edge's shift.", "The level (0/−1) is shallow: no deeper state of its hole was found by a search that began in PBEsol, and a hydrogen-like model with a calculated band mass of 0.88 free-electron masses binds it by roughly 0.16 eV.", "At a charge of −1, it has 4 S at 2.37 to 2.41 Å, where Zn had 4 S at 2.32 to 2.37 Å.", "With the Fermi level less than 1.77 eV below the conduction-band bottom its energy is below zero, so it would form until it had pushed the Fermi level back.", "Only the nearest neighbours are listed, so longer bonds may be left out. HSE06 often makes so wide a gap too narrow, by a few tenths of an eV or, in the widest, by over 2 eV, so levels may lie further from one edge or both than is given, and one just inside the true gap may be missed. The edges' error also passes into the formation energies of charged states, and of those with a shallow or localised carrier.", "Another form of this crystal is 2 meV per atom lower, so this one may be unstable to a distortion that this supercell can't hold."]}, "run_times": {"this_property": ["Our DFT code, r²SCAN single point (16 atoms, 36 k-points): 14 s on 4 vCPUs (AMD EPYC).", "Our DFT code, HSE06 single point with band energies (16 atoms, 36 k-points, bands at 1 k-point): 91 s on 16 vCPUs (AMD EPYC).", "Our DFT code, r²SCAN single point with band energies (16 atoms, 64 k-points, bands at 4 k-points): 20 s on 4 vCPUs (AMD EPYC).", "Our DFT code, r²SCAN DFPT Γ-point phonons, permittivity and Born charges with their ground state (16 atoms, 54 k-points, 54-point k-mesh for the density and further k-points of its own for the field's response): 68 s on 16 vCPUs (AMD EPYC).", "pydefect, finite-size charge corrections, 5 runs: 2 to 3 s each on 4 vCPUs (AMD EPYC), summing to 11 s.", "Its runs, timed or not, include those on the perfect crystal, and any on an element, but not those behind its hull of competing phases."]}}